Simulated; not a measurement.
{"formula": "Na2PuCl5", "space_group": "Cmcm", "property": "band gap", "method": {"name": "HSE06, without phonons or spin–orbit coupling", "program": "dft", "known_error": "We have no test on such magnets, and in our tests on four magnetic dioxides of actinides HSE06 missed the measured gap by 0.3 eV on average."}, "notes": ["Spin–orbit coupling, which is left out, splits a partly filled f shell, and may change this gap markedly.", "Coordinates of k are in the reciprocal axes of the conventional cell.", "The remaining notes are on the crystal's structure and ground state.", "A partly filled 5f shell has several states in r²SCAN, and a calculation can end in one that is up to 0.1 eV per atom above the lowest, with another gap and another ranking of the magnetic orders.", "r²SCAN puts the filled 5f levels of plutonium too high and the empty ones too low, so the real gap may be much wider than r²SCAN's, as it was by 1.5 to 2 eV in our tests of three dioxides.", "r²SCAN+rVV10 can choose the wrong magnetic order, or give one to a crystal that really has none."], "caution": "The crystal's structure or ground state is in some doubt; see the notes after the results.", "structure": {"cell": {"a": 5.387, "b": 13.243, "c": 13.575}, "sites": [["Na", "8f", 0, 0.1481, 0.0548], ["Pu", "4c", 0, 0.8053, 0.25], ["Cl", "4c", 0, 0.2511, 0.25], ["Cl", "8f", 0, 0.0463, 0.6199], ["Cl", "8f", 0, 0.3136, 0.5834]], "relaxed_in": "r²SCAN+rVV10", "starting_structure": "a calculated one from the Alexandria database"}, "values": {"band_gap_eV": 3.6, "gap_type": "direct", "valence_top_at": "zone-boundary point k = (0.5, 0.5, 0)", "conduction_bottom_at": "zone-boundary point k = (0.5, 0.5, 0)", "least_direct_gap_eV": 3.6, "band_gap_with_spin_orbit_eV": null}, "ground_state": {"method": "r²SCAN+rVV10", "program": "dft", "energy_above_hull_meV_per_atom": 84, "band_gap_eV": 0.94, "band_gap_with_spin_orbit_eV": 0.88, "magnetic_order": "ferromagnetic", "kind_of_order_is_decided_in_this_method": false}, "notes_on_the_results": {"notes": ["Both edges belong to the majority spin.", "HSE06 with spin–orbit coupling isn't set up here for magnets. The change that the coupling makes in r²SCAN+rVV10 would leave a gap of 3.54 eV, but what it does to this partly filled shell there needn't hold in HSE06.", "The remaining notes are on the crystal's structure and ground state.", "The ground state's moments on plutonium are the spins alone, without the orbital moments that spin–orbit coupling brings. The real moments on plutonium, and their order, may be quite different, or they may vanish.", "The magnetic order is undecided, since the lowest states are too close to rank with confidence."]}, "run_times": {"this_property": ["HSE06 single point with band energies, 2 runs (16 atoms, 24 k-points, bands at 3 k-points, spin-polarised): 5.4 to 5.5 min each on 32 vCPUs (Intel Xeon).", "PBEsol+U single point, 2 runs (16 atoms, 12 k-points, spin-polarised): 35 to 38 s each on 4 vCPUs (Intel Xeon).", "PBEsol+U search for the lowest filling of the orbitals (16 atoms, 12 k-points, spin-polarised, light settings): 2.4 min on 4 vCPUs (Intel Xeon).", "Together these used 6.0 vCPU-hours."]}}